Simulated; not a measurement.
{"formula": "SrO", "space_group": "Fm-3m", "property": "relaxed structure and ground state", "method": {"name": "PBE", "program": "VASP 6.6.1", "in_general": "The crystal is relaxed with density functional theory in VASP, a plane-wave PAW code, using PBE, a GGA functional, with spin. DFT starts from a learned potential's guess (PET-MAD or PET-OMat) where that lies near the starting structure, and from the starting structure too where the guess goes far. A few collinear magnetic orders are tried wherever a moment survives, and the relaxation keeps the starting symmetry unless such an order lowers it. All this is at 0 K, for perfectly ordered crystals, without zero-point energy, spin–orbit coupling, a Hubbard U or long-range dispersion forces. VASP gives the energies, forces and stresses, and our own optimiser moves the atoms and the cell, with the stress corrected for the finite cutoff."}, "structure": {"cell": {"a": 5.196}, "sites": [["Sr", "4a", 0, 0, 0], ["O", "4b", 0.5, 0.5, 0.5]], "relaxed_in": "PBE", "starting_structure": "a measured one from the Crystallography Open Database", "before_relaxation": {"space_group": "Fm-3m", "cell": {"a": 5.143}, "sites": [["Sr", "4a", 0, 0, 0], ["O", "4b", 0.5, 0.5, 0.5]]}}, "values": {"volume_Å3_per_atom": 17.54, "density_g_per_cm3": 4.91, "formation_energy_eV_per_atom": -2.72, "band_gap_eV": 3.32, "least_direct_gap_eV": 3.42, "magnetic_order": "none"}, "measured": ["Measured at 298 K: a = 5.161 Å (Verbraeken et al., Journal of Materials Chemistry, 2009; COD 7200689). The relaxed volume is 2.0% larger.", "The calculation began from the structure of COD 7102430 (Hayward, Chemical Communications, 2004, doi:10.1039/b312792c)."], "notes_on_the_results": {"notes": ["Relaxed SrO: space group Fm-3m, 2 atoms in the primitive cell, 17.54 Å³ per atom, 4.91 g/cm³", "Neighbours: Sr has 6 O at 2.60 Å [SrO₆ octahedron]. O has 6 Sr at 2.60 Å. The shortest Sr–Sr distance is 3.67 Å.", "Formation energy: −2.720 eV per atom, from fcc Sr (space group Fm-3m) and O₂ molecules.", "Magnetism: no moments survive from a start with parallel spins.", "Band gap (PBE): 3.32 eV, indirect, from Γ to X. The least direct gap is 3.42 eV, at X."]}, "run_times": {"this_calculation": ["VASP, PBE single point, 2 runs (2 atoms): 7 s (8×8×8 k-mesh) and 11 s (5×5×5 k-mesh, spin-polarised, light settings) on 16 vCPUs (AMD EPYC).", "The learned potential PET-OMat, finite-difference Hessian to precondition DFT's relaxation (2 atoms): 9 s on 4 vCPUs (AMD EPYC).", "VASP, PBE relaxation (2 atoms, 5×5×5 k-mesh, 2 steps): 12 s on 16 vCPUs (AMD EPYC).", "VASP, PBE single point with band energies (2 atoms, 6×6×6 k-mesh, bands at 91 k-points): 14 s on 16 vCPUs (AMD EPYC).", "Together these used 12 vCPU-minutes."]}}